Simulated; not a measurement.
{"formula": "Cr2Co3Ir3", "space_group": "P-6m2", "property": "magnetic ground state among collinear orders", "method": {"name": "r²SCAN", "program": "dft", "known_error": "On metals of V to Ni other than oxides and halides in our tests, it told rightly whether a magnet has a net moment or is an antiferromagnet in 82 of 96, made strong magnets' net moments 14% too large on average, and gave moments to 13 of 22 that have no magnetic order. Its competing phases and elements may have used any of our builds. Put on one zero, their energies agreed within 0.13 meV per atom in nine of ten, but about one magnetic run in fifty ended in another state."}, "notes": ["The moments are spins alone, and a site's is that within a sphere whose radius is about 0.4 of its atom's shortest bond.", "A label such as Cr1 counts that element's sites, in the structure's order.", "The values with spin–orbit coupling rest on a further run, with no atom moved and the spins started along c. All the others leave it out.", "Moments that are too large can reverse the polarisation's sign, as they do in iron.", "r²SCAN puts the magnetic metals Cr, Fe and Co too low in energy beside many of their compounds, so one that has been made can seem unstable, most of all where that element is among its competing phases.", "In our tests r²SCAN made most magnetic metals' net moments too large, a few by over half. A weak moment can be several times too large, and even a large one may not be real."], "caution": "Some of these results are doubtful; see the notes after them.", "structure": {"cell": {"a": 5.327, "c": 4.167}, "sites": [["Cr", "1a", 0, 0, 0], ["Cr", "1d", "1/3", "2/3", 0.5], ["Co", "3j", 0.5008, 0.4992, 0], ["Ir", "3k", 0.8315, 0.1685, 0.5]], "relaxed_in": "r²SCAN", "starting_structure": "a calculated one from the Open Quantum Materials Database"}, "values": {"magnetic_order": "ferrimagnetic", "kind_of_order_is_decided_in_this_method": true, "net_moment_μB_per_formula_unit": 1.34, "magnetisation_T": 0.15, "site_moments_μB": {"Cr1": -2.52, "Cr2": -2.79, "Co": 1.92, "Ir": 0.51}, "spin_polarisation_at_fermi_level_percent": -46, "with_spin_orbit": {"sizes_of_spin_moments_μB": {"Cr": {"from": 2.51, "to": 2.76}, "Co": 1.92, "Ir": 0.51}, "net_spin_moment_μB_per_formula_unit": 1.41}, "without_it_on_the_same_k_points": {"sizes_of_spin_moments_μB": {"Cr": {"from": 2.52, "to": 2.78}, "Co": 1.93, "Ir": 0.53}, "net_spin_moment_μB_per_formula_unit": 1.45}, "list_of_orders": [{"order": "the ground state's order (spins opposed in all of the Co–Cr2 pairs at 2.59 Å, none of the Co–Co pairs at 2.65 Å and all of the Co–Cr1 pairs at 2.66 Å)", "energy_meV_per_magnetic_atom": 0}, {"order": "spins opposed in half of the Co–Cr2 pairs at 2.59 Å, none of the Co–Co pairs at 2.65 Å and none of the Co–Cr1 pairs at 2.66 Å", "energy_meV_per_magnetic_atom": 89}, {"order": "spins opposed in half of the Co–Cr2 pairs at 2.59 Å, none of the Co–Co pairs at 2.65 Å and all of the Co–Cr1 pairs at 2.66 Å", "energy_meV_per_magnetic_atom": 117}]}, "ground_state": {"method": "r²SCAN", "program": "dft", "energy_above_hull_meV_per_atom": 73}, "notes_on_the_results": {"notes": ["By their coarse meshes of k-points, the list's energies can be several meV off.", "The polarisation is averaged over about 0.1 eV, and is negative since it favours the minority spin.", "Spins are opposed in all of the Co–Cr2 pairs at 2.59 Å and in none of the Co–Co pairs at 2.65 Å.", "This is the lowest state found from 13 collinear starts. The list's distances and energies, per Cr or Co atom, are from rougher runs with fewer k-points, on the structure relaxed from parallel spins. Some spins of a parallel start turned over by themselves, so there is no relaxed parallel state to compare with. The list leaves out further states, from +153 up."]}}